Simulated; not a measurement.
{"formula": "C13H15IO4", "space_group": "P1", "property": "electric field gradients and quadrupole couplings", "method": {"name": "r²SCAN+rVV10", "program": "dft", "known_error": "In our tests on 74 crystals, 83 quadrupole couplings of various elements lay typically 10% from the measured ones, and within 25% four times in five, though small ones can be far off."}, "notes": ["The gradients are for atoms at rest. Vzz is the tensor's principal value of largest size. A coupling is the size of eQVzz/h, for the isotope's tabulated quadrupole moment Q (Stone, IAEA, INDC(NDS)-0833, 2021). A site's number counts its element's sites in the structure's order.", "Spin–orbit coupling is left out, which can move the gradients at and beside I. In our tests it moved some heavy elements' by next to nothing, and Bi's in Bi₂Se₃ by over half.", "Our tests had no ²H. Where water or a CH₃, NH₃ or NH₄ group turns, a measured coupling is an average, and can be far smaller.", "The remaining notes are on the crystal's structure and ground state.", "In a crystal of molecules, the gap in r²SCAN+rVV10 was typically 35 to 45% narrower than by G₀W₀ in our tests."], "caution": "Some of these results are doubtful; see the notes after them.", "values": {"sites": {"C1": {"Vzz_1e21_V_per_m2": 3.8, "asymmetry": 0.2}, "C2": {"Vzz_1e21_V_per_m2": 4.72, "asymmetry": 0.28}, "C3": {"Vzz_1e21_V_per_m2": 3.99, "asymmetry": 0.19}, "C4": {"Vzz_1e21_V_per_m2": -3.58, "asymmetry": 0.97}, "C5": {"Vzz_1e21_V_per_m2": 3.25, "asymmetry": 0.02}, "C6": {"Vzz_1e21_V_per_m2": 2.9, "asymmetry": 0.14}, "C7": {"Vzz_1e21_V_per_m2": 2.83, "asymmetry": 0.23}, "C8": {"Vzz_1e21_V_per_m2": 2.8, "asymmetry": 0.08}, "C9": {"Vzz_1e21_V_per_m2": 3.31, "asymmetry": 0.18}, "C10": {"Vzz_1e21_V_per_m2": 3.48, "asymmetry": 0.11}, "C11": {"Vzz_1e21_V_per_m2": 3.0, "asymmetry": 0.09}, "C12": {"Vzz_1e21_V_per_m2": 4.62, "asymmetry": 0.27}, "C13": {"Vzz_1e21_V_per_m2": 3.44, "asymmetry": 0.4}, "C14": {"Vzz_1e21_V_per_m2": -3.56, "asymmetry": 0.97}, "C15": {"Vzz_1e21_V_per_m2": 2.74, "asymmetry": 0.44}, "C16": {"Vzz_1e21_V_per_m2": 3.97, "asymmetry": 0.2}, "C17": {"Vzz_1e21_V_per_m2": 3.75, "asymmetry": 0.19}, "C18": {"Vzz_1e21_V_per_m2": 3.23, "asymmetry": 0.02}, "C19": {"Vzz_1e21_V_per_m2": 2.9, "asymmetry": 0.14}, "C20": {"Vzz_1e21_V_per_m2": 3.62, "asymmetry": 0.1}, "C21": {"Vzz_1e21_V_per_m2": 3.27, "asymmetry": 0.23}, "C22": {"Vzz_1e21_V_per_m2": 2.84, "asymmetry": 0.23}, "C23": {"Vzz_1e21_V_per_m2": 2.79, "asymmetry": 0.08}, "C24": {"Vzz_1e21_V_per_m2": 3.31, "asymmetry": 0.43}, "C25": {"Vzz_1e21_V_per_m2": 3.0, "asymmetry": 0.09}, "C26": {"Vzz_1e21_V_per_m2": 2.75, "asymmetry": 0.43}, "H1": {"Vzz_1e21_V_per_m2": 2.53, "asymmetry": 0.04, "isotope": "2H", "quadrupole_coupling_size_MHz": 0.175, "highest_NQR_line_MHz": 0.133}, "H2": {"Vzz_1e21_V_per_m2": 2.58, "asymmetry": 0.02, "isotope": "2H", "quadrupole_coupling_size_MHz": 0.178, "highest_NQR_line_MHz": 0.135}, "H3": {"Vzz_1e21_V_per_m2": 2.59, "asymmetry": 0.08, "isotope": "2H", "quadrupole_coupling_size_MHz": 0.179, "highest_NQR_line_MHz": 0.138}, "H4": {"Vzz_1e21_V_per_m2": 2.88, "asymmetry": 0.06, "isotope": "2H", "quadrupole_coupling_size_MHz": 0.199, "highest_NQR_line_MHz": 0.152}, "H5": {"Vzz_1e21_V_per_m2": 2.71, "asymmetry": 0.06, "isotope": "2H", "quadrupole_coupling_size_MHz": 0.187, "highest_NQR_line_MHz": 0.143}, "H6": {"Vzz_1e21_V_per_m2": 2.56, "asymmetry": 0.07, "isotope": "2H", "quadrupole_coupling_size_MHz": 0.177, "highest_NQR_line_MHz": 0.136}, "H7": {"Vzz_1e21_V_per_m2": 2.88, "asymmetry": 0.05, "isotope": "2H", "quadrupole_coupling_size_MHz": 0.199, "highest_NQR_line_MHz": 0.152}, "H8": {"Vzz_1e21_V_per_m2": 2.87, "asymmetry": 0.06, "isotope": "2H", "quadrupole_coupling_size_MHz": 0.198, "highest_NQR_line_MHz": 0.151}, "H9": {"Vzz_1e21_V_per_m2": 2.65, "asymmetry": 0.05, "isotope": "2H", "quadrupole_coupling_size_MHz": 0.183, "highest_NQR_line_MHz": 0.14}, "H10": {"Vzz_1e21_V_per_m2": 2.82, "asymmetry": 0.06, "isotope": "2H", "quadrupole_coupling_size_MHz": 0.195, "highest_NQR_line_MHz": 0.149}, "H11": {"Vzz_1e21_V_per_m2": 2.55, "asymmetry": 0.06, "isotope": "2H", "quadrupole_coupling_size_MHz": 0.176, "highest_NQR_line_MHz": 0.135}, "H12": {"Vzz_1e21_V_per_m2": 2.88, "asymmetry": 0.06, "isotope": "2H", "quadrupole_coupling_size_MHz": 0.199, "highest_NQR_line_MHz": 0.152}, "H13": {"Vzz_1e21_V_per_m2": 2.7, "asymmetry": 0.02, "isotope": "2H", "quadrupole_coupling_size_MHz": 0.186, "highest_NQR_line_MHz": 0.141}, "H14": {"Vzz_1e21_V_per_m2": 2.62, "asymmetry": 0.02, "isotope": "2H", "quadrupole_coupling_size_MHz": 0.181, "highest_NQR_line_MHz": 0.137}, "H15": {"Vzz_1e21_V_per_m2": 2.71, "asymmetry": 0.05, "isotope": "2H", "quadrupole_coupling_size_MHz": 0.187, "highest_NQR_line_MHz": 0.143}, "H16": {"Vzz_1e21_V_per_m2": 3.56, "asymmetry": 0.19, "isotope": "2H", "quadrupole_coupling_size_MHz": 0.246, "highest_NQR_line_MHz": 0.197}, "H17": {"Vzz_1e21_V_per_m2": 2.7, "asymmetry": 0.06, "isotope": "2H", "quadrupole_coupling_size_MHz": 0.187, "highest_NQR_line_MHz": 0.143}, "H18": {"Vzz_1e21_V_per_m2": 2.59, "asymmetry": 0.08, "isotope": "2H", "quadrupole_coupling_size_MHz": 0.179, "highest_NQR_line_MHz": 0.138}, "H19": {"Vzz_1e21_V_per_m2": 2.52, "asymmetry": 0.04, "isotope": "2H", "quadrupole_coupling_size_MHz": 0.174, "highest_NQR_line_MHz": 0.132}, "H20": {"Vzz_1e21_V_per_m2": 2.56, "asymmetry": 0.07, "isotope": "2H", "quadrupole_coupling_size_MHz": 0.177, "highest_NQR_line_MHz": 0.136}, "H21": {"Vzz_1e21_V_per_m2": 2.88, "asymmetry": 0.06, "isotope": "2H", "quadrupole_coupling_size_MHz": 0.199, "highest_NQR_line_MHz": 0.152}, "H22": {"Vzz_1e21_V_per_m2": 2.88, "asymmetry": 0.05, "isotope": "2H", "quadrupole_coupling_size_MHz": 0.199, "highest_NQR_line_MHz": 0.152}, "H23": {"Vzz_1e21_V_per_m2": 2.87, "asymmetry": 0.06, "isotope": "2H", "quadrupole_coupling_size_MHz": 0.198, "highest_NQR_line_MHz": 0.152}, "H24": {"Vzz_1e21_V_per_m2": 2.7, "asymmetry": 0.01, "isotope": "2H", "quadrupole_coupling_size_MHz": 0.187, "highest_NQR_line_MHz": 0.14}, "H25": {"Vzz_1e21_V_per_m2": 2.82, "asymmetry": 0.06, "isotope": "2H", "quadrupole_coupling_size_MHz": 0.195, "highest_NQR_line_MHz": 0.149}, "H26": {"Vzz_1e21_V_per_m2": 2.56, "asymmetry": 0.06, "isotope": "2H", "quadrupole_coupling_size_MHz": 0.177, "highest_NQR_line_MHz": 0.135}, "H27": {"Vzz_1e21_V_per_m2": 3.54, "asymmetry": 0.17, "isotope": "2H", "quadrupole_coupling_size_MHz": 0.245, "highest_NQR_line_MHz": 0.194}, "H28": {"Vzz_1e21_V_per_m2": 2.63, "asymmetry": 0.04, "isotope": "2H", "quadrupole_coupling_size_MHz": 0.182, "highest_NQR_line_MHz": 0.138}, "H29": {"Vzz_1e21_V_per_m2": 2.86, "asymmetry": 0.05, "isotope": "2H", "quadrupole_coupling_size_MHz": 0.198, "highest_NQR_line_MHz": 0.151}, "H30": {"Vzz_1e21_V_per_m2": 2.71, "asymmetry": 0.05, "isotope": "2H", "quadrupole_coupling_size_MHz": 0.187, "highest_NQR_line_MHz": 0.143}, "O1": {"Vzz_1e21_V_per_m2": -18.7, "asymmetry": 0.8, "isotope": "17O", "quadrupole_coupling_size_MHz": 11.6, "highest_NQR_line_MHz": 3.17}, "O2": {"Vzz_1e21_V_per_m2": -19.2, "asymmetry": 0.85, "isotope": "17O", "quadrupole_coupling_size_MHz": 11.9, "highest_NQR_line_MHz": 3.23}, "O3": {"Vzz_1e21_V_per_m2": 18.8, "asymmetry": 0.99, "isotope": "17O", "quadrupole_coupling_size_MHz": 11.6, "highest_NQR_line_MHz": 3.08}, "O4": {"Vzz_1e21_V_per_m2": -18.8, "asymmetry": 0.87, "isotope": "17O", "quadrupole_coupling_size_MHz": 11.7, "highest_NQR_line_MHz": 3.15}, "O5": {"Vzz_1e21_V_per_m2": -18.7, "asymmetry": 0.8, "isotope": "17O", "quadrupole_coupling_size_MHz": 11.5, "highest_NQR_line_MHz": 3.16}, "O6": {"Vzz_1e21_V_per_m2": -17.0, "asymmetry": 0.97, "isotope": "17O", "quadrupole_coupling_size_MHz": 10.5, "highest_NQR_line_MHz": 2.8}, "O7": {"Vzz_1e21_V_per_m2": 18.9, "asymmetry": 0.97, "isotope": "17O", "quadrupole_coupling_size_MHz": 11.7, "highest_NQR_line_MHz": 3.11}, "O8": {"Vzz_1e21_V_per_m2": -16.6, "asymmetry": 0.98, "isotope": "17O", "quadrupole_coupling_size_MHz": 10.3, "highest_NQR_line_MHz": 2.73}, "I1": {"Vzz_1e21_V_per_m2": 108, "asymmetry": 0.06, "Vzz_axis": "towards a neighbouring C", "isotope": "127I", "quadrupole_coupling_size_MHz": 1803, "highest_NQR_line_MHz": 541}, "I2": {"Vzz_1e21_V_per_m2": 106, "asymmetry": 0.05, "Vzz_axis": "towards a neighbouring C", "isotope": "127I", "quadrupole_coupling_size_MHz": 1762, "highest_NQR_line_MHz": 528}}}, "structure": {"cell": {"a": 6.036, "b": 7.458, "c": 13.874, "alpha": 91.68, "beta": 92.7, "gamma": 91.1}, "sites": [["C", "1a", 0, 0, 0], ["C", "1a", -0.0093, 0.1224, 0.4679], ["C", "1a", 0.0565, 0.2425, 0.3865], ["C", "1a", 0.0777, 0.415, 0.5191], ["C", "1a", 0.1404, 0.7848, 0.2392], ["C", "1a", 0.1591, 0.8501, 0.147], ["C", "1a", 0.2344, 0.4733, 0.0081], ["C", "1a", 0.2755, 0.4072, 0.0997], ["C", "1a", 0.3032, 0.2469, 0.369], ["C", "1a", 0.3308, 0.4349, 0.526], ["C", "1a", 0.4025, 0.5598, 0.961], ["C", "1a", 0.3982, 0.2378, 0.7906], ["C", "1a", 0.4433, 0.2953, 0.4625], ["C", "1a", 0.4605, 0.9466, 0.7383], ["C", "1a", 0.485, 0.4289, 0.1459], ["C", "1a", 0.4905, 0.1196, 0.8704], ["C", "1a", 0.5282, 0.3649, 0.2468], ["C", "1a", 0.6127, 0.579, 0.0061], ["C", "1a", 0.6536, 0.5144, 0.0982], ["C", "1a", 0.7096, 0.936, 0.723], ["C", "1a", 0.7421, 0.1187, 0.882], ["C", "1a", 0.7678, 0.8919, 0.2419], ["C", "1a", 0.7867, 0.9583, 0.15], ["C", "1a", 0.8486, 0.0747, 0.7855], ["C", "1a", 0.9441, 0.8043, 0.2868], ["C", "1a", 0.9818, 0.9361, 0.1013], ["H", "1a", 0.0147, 0.0222, 0.8007], ["H", "1a", -0.0041, 0.5173, 0.5617], ["H", "1a", 0.0629, 0.1393, 0.0013], ["H", "1a", 0.0689, 0.4612, 0.974], ["H", "1a", 0.0967, 0.0071, 0.4768], ["H", "1a", 0.1177, 0.9171, 0.9614], ["H", "1a", 0.1437, 0.3437, 0.1377], ["H", "1a", 0.2753, 0.7119, 0.2727], ["H", "1a", 0.2309, 0.2819, 0.8042], ["H", "1a", 0.3097, 0.8278, 0.1089], ["H", "1a", 0.3529, 0.1129, 0.3439], ["H", "1a", 0.3697, 0.6164, 0.8908], ["H", "1a", 0.3935, 0.4274, 0.6008], ["H", "1a", 0.3645, 0.8406, 0.6987], ["H", "1a", 0.4205, 0.1461, 0.9402], ["H", "1a", 0.4407, 0.1501, 0.5806], ["H", "1a", 0.5059, 0.3521, 0.7773], ["H", "1a", 0.5857, 0.2259, 0.2447], ["H", "1a", 0.6053, 0.3482, 0.4431], ["H", "1a", 0.6596, 0.4484, 0.2841], ["H", "1a", 0.6127, 0.9048, 0.2779], ["H", "1a", 0.6476, 0.0222, 0.1137], ["H", "1a", 0.7417, 0.6511, 0.9708], ["H", "1a", 0.74, 0.9515, 0.6468], ["H", "1a", 0.8156, 0.5367, 0.1345], ["H", "1a", 0.8038, 0.2527, 0.907], ["H", "1a", 0.9229, 0.2189, 0.6734], ["H", "1a", 0.8165, 0.0805, 0.4604], ["H", "1a", 0.9281, 0.7474, 0.3572], ["H", "1a", 0.9617, 0.2153, 0.3187], ["O", "1a", -0.0044, 0.4166, 0.4233], ["O", "1a", 0.0199, 0.2407, 0.5525], ["O", "1a", 0.3283, 0.3731, 0.2964], ["O", "1a", 0.3852, 0.1174, 0.7066], ["O", "1a", 0.4149, 0.9438, 0.8359], ["O", "1a", 0.4752, 0.1335, 0.513], ["O", "1a", 0.7866, 0.9901, 0.9524], ["O", "1a", 0.8621, 0.2391, 0.7367], ["I", "1a", 0.4228, 0.7073, 0.4903], ["I", "1a", 0.8159, 0.6637, 0.7489]], "relaxed_in": "r²SCAN+rVV10", "starting_structure": "a measured one from the Crystallography Open Database"}, "ground_state": {"method": "r²SCAN+rVV10", "program": "dft", "energy_above_hull_meV_per_atom": 235, "magnetic_order": "none"}, "notes_on_the_results": {"notes": ["By Löwdin's projections, I1's p orbital along the axis of Vzz holds 1.11 electrons, and the two across it 1.95 each on average; I2's p orbital along the axis of Vzz holds 1.12 electrons, and the two across it 1.95 each on average. These counts move charge from anions to cations, so they compare only between sites with like neighbours, and to about 0.03 electron. In our tests such counts followed large changes of a gradient, but not always those of about 10%.", "Where the asymmetry is near 1, Vzz's sign and axis say little."]}, "run_times": {"this_property": ["r²SCAN+rVV10 single point with electric field gradients (66 atoms, 60 k-points): 54 s on 16 vCPUs (Intel Xeon).", "r²SCAN+rVV10 single point (66 atoms, 60 k-points): 82 s on 16 vCPUs (Intel Xeon).", "Together these used 36 vCPU-minutes."]}}